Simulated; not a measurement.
{"formula": "Na3Ca3OsO8", "space_group": "R-3m", "property": "effective masses", "method": {"name": "r²SCAN without spin–orbit coupling or phonons, as the bare bands' conductivity masses, averaged over each edge's carriers at 300 K", "program": "The DFT code and BoltzTraP2 26.3.1", "known_error": "Our tests don't cover masses that fail their checks, or that are from a gap under 0.1 eV."}, "notes": ["Carrier masses, by BoltzTraP2 on the DFT code's bands in r²SCAN without spin–orbit coupling, whose gap is 0.09 eV. They are averaged over the carriers in all of a band edge's valleys at 300 K, with one relaxation time. Below, k is in the reciprocal axes of the conventional cell. The figures in these notes are only a guide, and aren't given as values.", "The remaining notes are on the crystal's structure and ground state.", "The magnetic orders were compared without spin–orbit coupling, which is strong on Os, and can change which is lowest.", "r²SCAN can choose the wrong magnetic order, or give one to a crystal that really has none."], "caution": "Some of these results are doubtful; see the notes after them.", "values": {"electron_mass_mₑ": null, "hole_mass_mₑ": null}, "structure": {"cell": {"a": 6.677, "c": 16.344}, "sites": [["Na", "9d", 0.5, 0, 0.5], ["Ca", "9e", 0.5, 0, 0], ["Os", "3a", 0, 0, 0], ["O", "6c", 0, 0, 0.26], ["O", "18h", 0.1358, 0.8642, 0.0653]], "relaxed_in": "r²SCAN", "starting_structure": "a calculated one from the Alexandria database"}, "ground_state": {"method": "r²SCAN", "program": "dft", "energy_above_hull_meV_per_atom": 49, "magnetic_order": "ferromagnetic", "kind_of_order_is_decided_in_this_method": false}, "notes_on_the_results": {"notes": ["Electrons, whose edge lies at Γ: 4.05 mₑ in the ab plane and 12.6 along c, with a harmonic mean of 5.24. Their density-of-states mass, that of one band with both spins which would hold as many carriers as all their valleys do, is 4.70 mₑ. Two bands of one spin meet at the edge, to within 5 meV. The other spin's edge lies about 0.33 eV higher.", "Holes, whose edge lies at a point near k = (0.4, 0.2, 0.5): 5.90 mₑ in the ab plane and 11.1 along c, with a harmonic mean of 6.99. Their density-of-states mass, that of one band with both spins which would hold as many carriers as all their valleys do, is 8.98 mₑ. At the edge's own wavevector, the next band of its spin lies 0.99 eV lower. Among the states within 0.1 eV of the edge, that vertical distance falls to about 0.69 eV. The other spin's edge lies about 0.73 eV lower.", "With a gap under 0.1 eV the masses are unsure, since a slight error in the levels could close it, or change a light mass greatly.", "The remaining notes are on the crystal's structure and ground state.", "The magnetic order is undecided, since the lowest states are too close to rank with confidence.", "Without a U, the gap in r²SCAN of a compound with moments on an open d shell can be several times too narrow."]}, "run_times": {"this_property": ["r²SCAN single point with band energies, 6 runs (15 atoms, 432 k-points, spin-polarised): from 10 s (bands at 1 k-point) to 35 s (bands at 320 k-points) on 16 vCPUs (Intel Xeon), summing to 2.5 min.", "BoltzTraP2, band interpolation and Boltzmann transport (15 atoms, 5 bands, 261 irreducible k-points): 5 s on 4 vCPUs (Intel Xeon).", "Together these used 41 vCPU-minutes."]}}